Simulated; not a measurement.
{"formula": "MnO2", "space_group": "P4_2/m", "property": "lattice thermal conductivity", "of": {"temperature_K": 600}, "method": {"name": "the phonons' Boltzmann equation with three-phonon, four-phonon and isotope scattering but none by spins, and wave-like tunnelling between branches, on forces from r²SCAN+U", "program": "The DFT code, phono3py 4.13 and FourPhonon 1.3, with our own scripts for the force constants", "known_error": "In our test of r²SCAN near 300 K on 44 crystals that are bonded in three dimensions, it lay typically 13% above single crystals' measured values and 50% above polycrystals', and one in ten was off by a factor of 2. None of those was a metal or a magnet, or held hydrogen."}, "notes": ["The conductivity is a mean over directions, for the perfect lattice as it is at 0 K, whether or not that survives to this temperature.", "The force constants were fitted to the forces in 78 randomly displaced supercells, with Born charges found by perturbation theory with PBEsol+U, on the crystal as relaxed in that, with a U of 3.9 eV on Mn.", "The forces are those of the antiferromagnetic state that was calculated, at 0 K. Heat that the spins carry is left out, and so is their scattering of phonons. That scattering would lower the lattice's part, above all where the spins are disordered. In our test at 300 K, MnF₂, MnO and MnTe, and NiO and Fe₂O₃ with a U, came out at 0.7 to 1.4 times their measured conductivities, but Cr₂O₃ at 3.4 times.", "The strongest bonds set the cubic forces' share, which says little of a loosely held atom.", "The carriers' medians are weighted by the heat that each mode carries, and that of the free path needn't be the product of the other two. These medians follow whichever modes still carry the heat, so more scattering can raise them.", "The carriers' speed along a direction is only its part that way, and the figures that name no direction are of the mean.", "Branches are counted from the lowest at each wavevector.", "The phonons' mesh has 375 wavevectors, and a listed mode's share of the heat is that of all its equivalent wavevectors together. The modes nearest Γ also stand for the longer waves that the mesh misses, so their shares, and those of the lowest frequencies, depend on the mesh.", "Tunnelling between branches is in the conductivity, and is left out of the shares of the heat and of the medians.", "An element's sites are numbered in the order in which the structure lists them.", "The heat capacity and the diffusivity too are the vibrations' alone.", "Wavevectors q are in the reciprocal axes of the conventional cell.", "The remaining notes are on the crystal's structure and ground state.", "In our tests on oxides, the gap in r²SCAN with a U missed measured ones by 0.5 eV on average, and was about as often too wide as too narrow.", "r²SCAN+U can choose the wrong magnetic order, or give one to a crystal that really has none."], "caution": "The crystal's structure or ground state is in some doubt; see the notes after the results.", "values": {"conductivity_W_per_m_K": 19, "conductivity_by_axis_W_per_m_K": {"a": 9.6, "b": 9.6, "c": 37}, "isotopically_pure_conductivity_W_per_m_K": 19, "conductivity_in_100_nm_grains_W_per_m_K": 12, "conductivity_by_axis_within_one_100_nm_grain_W_per_m_K": {"a": 4.5, "b": 4.5, "c": 26}, "frequency_below_which_heat_is_carried_in_100_nm_grains_cm-1": {"50%": 157, "90%": 336}, "percent_of_heat_by_the_lowest_three_branches_in_100_nm_grains": 42, "lattice_thermal_diffusivity_mm2_per_s": 7.0, "isochoric_heat_capacity_MJ_per_m3_K": 2.68, "heat_carriers": {"median_free_path_nm": 34, "median_speed_km_per_s": 4.0, "median_lifetime_ps": 7.6, "percent_of_heat_capacity_that_carries_half_the_heat": 2.0}, "heat_carriers_along_the_best_direction": {"median_speed_km_per_s": 3.8, "median_lifetime_ps": 6.3, "percent_of_heat_capacity_that_carries_half_the_heat": 2.6}, "heat_carriers_along_the_worst_direction": {"median_speed_km_per_s": 3.0, "median_lifetime_ps": 31, "percent_of_heat_capacity_that_carries_half_the_heat": 0.13}, "frequency_below_which_heat_is_carried_cm-1": {"50%": 102, "90%": 287}, "percent_of_heat_by_frequency_cm-1": {"0 to 50": 26, "50 to 100": 23, "100 to 150": 14, "150 to 200": 14, "200 to 250": 9, "250 to 300": 6, "300 to 350": 4, "over 350": 5}, "percent_of_heat_by_branch": {"1": 22, "2": 18, "3": 18, "4": 7, "5": 5, "6": 5, "7 to 54": 25}, "modes_that_carry_the_most_heat": [{"branch": 1, "at": "q = (1/5, 0, 0)", "equivalent_wavevectors": 4, "frequency_cm-1": 11, "speed_km_per_s": 3.6, "lifetime_ps": 190, "percent_of_heat": 4.2}, {"branch": 3, "at": "q = (1/5, 0, 0)", "equivalent_wavevectors": 4, "frequency_cm-1": 45, "speed_km_per_s": 6.0, "lifetime_ps": 57, "percent_of_heat": 3.6}, {"branch": 2, "at": "q = (1/5, 0, 0)", "equivalent_wavevectors": 4, "frequency_cm-1": 32, "speed_km_per_s": 4.3, "lifetime_ps": 99, "percent_of_heat": 3.1}, {"branch": 1, "at": "q = (1/5, 0, 1/15)", "equivalent_wavevectors": 8, "frequency_cm-1": 38, "speed_km_per_s": 4.5, "lifetime_ps": 45, "percent_of_heat": 2.9}, {"branch": 3, "at": "q = (1/5, 0, 1/15)", "equivalent_wavevectors": 8, "frequency_cm-1": 82, "speed_km_per_s": 7.5, "lifetime_ps": 16, "percent_of_heat": 2.8}, {"branch": 3, "at": "q = (0, 0, 1/15)", "equivalent_wavevectors": 2, "frequency_cm-1": 72, "speed_km_per_s": 9.2, "lifetime_ps": 33, "percent_of_heat": 2.6}, {"branch": 2, "at": "q = (1/5, 0, 1/15)", "equivalent_wavevectors": 8, "frequency_cm-1": 48, "speed_km_per_s": 4.4, "lifetime_ps": 42, "percent_of_heat": 2.5}, {"branch": 2, "at": "q = (1/5, 1/5, 1/15)", "equivalent_wavevectors": 8, "frequency_cm-1": 54, "speed_km_per_s": 4.4, "lifetime_ps": 31, "percent_of_heat": 1.6}], "heat_capacity_weighted_anharmonic_linewidth_percent_of_frequency": 1.1, "cubic_forces_at_classical_thermal_displacements_percent_of_harmonic": 18, "four_phonon_percent_of_heat_carrying_phonons_scattering": 6, "tunnelling_percent_of_conductivity": 2}, "structure": {"cell": {"a": 9.344, "c": 2.864}, "sites": [["Mn", "2c", 0, 0.5, 0], ["Mn", "4j", 0.2341, 0.0175, 0], ["O", "4j", 0.0842, 0.1525, 0], ["O", "4j", 0.1121, 0.6703, 0], ["O", "4j", 0.4049, 0.9051, 0]], "relaxed_in": "r²SCAN+U (U = 1.7 eV on Mn)", "starting_structure": "a calculated one from the Materials Project"}, "ground_state": {"method": "r²SCAN+U", "program": "dft", "energy_above_hull_meV_per_atom": 27, "magnetic_order": "antiferromagnetic"}, "notes_on_the_results": {"notes": ["The conductivity would be 7% higher without four-phonon scattering, and 5% lower in the relaxation-time approximation.", "Our own correction for the longest sound waves, which phono3py's mesh samples poorly, gives 12% of the conductivity.", "The grains' walls are taken to scatter every phonon. The conductivity in grains includes 0.36 W/(m K) of tunnelling, which was calculated again with the walls' scattering added to the modes' widths. The values by axis within one grain include tunnelling.", "By the fitted force constants, the lowest optical mode at Γ is 116 cm⁻¹, moving the atoms mostly perpendicular to c, with 62% of its kinetic energy on Mn (54% on Mn1) and 38% on O (22% on O3); and the lowest mode of the waves that double the cell, at X, is 29 cm⁻¹, moving the atoms mostly perpendicular to c, with 62% of its kinetic energy on Mn (48% on Mn2 and 14% on Mn1) and 38% on O (17% on O1 and 12% on O2). Under 40 cm⁻¹ the fit can be off by tens of cm⁻¹, and can hide a weak instability. A mode can be low because its atoms are heavy, so these shares needn't show which atom is held most loosely.", "A separate calculation of its harmonic spectrum, by frozen waves, found no imaginary mode at its own wavevectors.", "The remaining notes are on the crystal's structure and ground state.", "The crystal lies 27 meV per atom above another structure of this formula, a measured one (COD 1514234) in space group P4_2/mnm."]}, "run_times": {"this_property": ["Drawing of randomly displaced supercells: 3 s on 4 vCPUs (AMD EPYC).", "r²SCAN+U single point, 82 runs (spin-polarised): from 16 s (54 atoms, 2×2×2 k-mesh) to 65 s (90 atoms, 2×2×2 k-mesh) on 16 vCPUs (AMD EPYC), summing to 43 min.", "PBEsol+U single point (18 atoms, 40 k-points, spin-polarised): 16 s on 4 vCPUs (AMD EPYC).", "PBEsol+U single point (18 atoms, 144 k-points, spin-polarised): 14 s on 16 vCPUs (AMD EPYC).", "PBEsol+U relaxation (18 atoms, 40 k-points, spin-polarised, 5 steps): 9 s on 16 vCPUs (AMD EPYC).", "PBEsol+U single point with band energies, 2 runs (18 atoms, 144 k-points, spin-polarised): 20 s (bands at 92 k-points) and 20 s (bands at 38 k-points) on 16 vCPUs (AMD EPYC).", "PBEsol+U DFPT permittivity and Born charges with their ground state (18 atoms, 56 k-points, further k-points of its own for the field's response, spin-polarised): 71 s on 16 vCPUs (AMD EPYC).", "phono3py and FourPhonon, phonon Boltzmann transport with three-phonon scattering and randomly sampled four-phonon processes, after a fit of force constants to given forces (18 atoms, 375 three-phonon q-points): 4.5 min on 16 vCPUs (AMD EPYC).", "Together these used 13 vCPU-hours."]}}